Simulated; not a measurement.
{"formula": "Mg3PdGa3", "space_group": "C2/m", "property": "surface energy and work function", "of": {"face": "(2 0 -1)", "termination": "Mg, with Mg at 0.23 Å and Mg at 0.58 Å beneath it as cut"}, "method": {"name": "r²SCAN on a slab", "program": "dft", "known_error": "In our r²SCAN tests, work functions were 0.2 eV too low on average and up to 0.7 (37 faces of 16 crystals), and five elements' mean surface energies within 21% of measurement; compounds' are untested."}, "notes": ["The surface stress is rough: in our test on one face of a metal, it went from 0.8 to 1.9 N/m with the mesh and the thickness.", "The cut breaks 20.0 Mg–Mg (3.29 to 3.39 Å), 16.0 Mg–Ga (2.71 to 2.97 Å), 4.0 Mg–Pd (2.83 Å) and 2.0 Ga–Ga (2.84 Å) bonds per nm², for the two new faces together.", "The slab is bare and stoichiometric. A learned potential (PET-OMat) chose its cut and starting positions, from which r²SCAN relaxed it. A reconstruction may have been missed, and no other thickness was tried."], "structure": {"cell": {"a": 10.101, "b": 3.373, "c": 15.252, "beta": 104.79}, "sites": [["Mg", "4i", 0.0055, 0, 0.132], ["Mg", "4i", 0.1285, 0, 0.4247], ["Mg", "4i", 0.2472, 0, 0.7297], ["Pd", "4i", 0.2865, 0, 0.1342], ["Ga", "4i", 0.3548, 0, 0.9776], ["Ga", "4i", 0.3973, 0, 0.4263], ["Ga", "4i", 0.485, 0, 0.2803]], "relaxed_in": "r²SCAN", "starting_structure": "a calculated one from the Alexandria database", "slab": {"atoms": 42, "thickness_A": 15.1, "surface_cell": {"a": 3.37, "b": 14.89, "gamma": 83.5}}}, "values": {"surface_energy_J_per_m2": 0.87, "work_function_eV": 3.49, "tensile_surface_stress_averaged_over_directions_N_per_m": 0.8, "outer_atoms_move_out_from_slab_middle_A": {"Mg": -0.33}}, "ground_state": {"method": "r²SCAN", "program": "dft", "energy_above_hull_meV_per_atom": 11, "magnetic_order": "none"}, "run_times": {"this_property": ["The learned potential PET-OMat, first guess at the structure, which DFT may not use (14 atoms): 17 s on 4 vCPUs (Intel Xeon).", "The learned potential PET-OMat, screening and relaxations of candidate slabs, 3 runs (at most 112 atoms): from 21 s (1 face) to 6.2 min (16 faces) on 16 vCPUs, summing to 8.3 min.", "r²SCAN relaxation in a fixed cell, 4 runs (cell with vacuum): from 13 s (14 atoms, 121 k-points, 4 steps) to 73 s (42 atoms, 33 k-points, 5 steps) on 16 vCPUs (Intel Xeon), summing to 3.4 min.", "r²SCAN single point, 7 runs: from 32 s (14 atoms, 289 k-points, cell with vacuum) to 92 s (42 atoms, 68 k-points, cell with vacuum) on 16 vCPUs (Intel Xeon), summing to 8.5 min.", "Together these used 5.4 vCPU-hours.", "These runs were for 4 cuts of its faces together."]}}